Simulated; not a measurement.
{"formula": "BeSiSb2", "space_group": "I-42d", "property": "dielectric response", "method": {"name": "r²SCAN perturbation theory for the field, and r²SCAN+rVV10 finite displacements for the vibrations, at 0 K", "program": "dft", "known_error": "In our tests against measurements, in r²SCAN, electronic permittivities of main-group and closed-shell compounds were typically 4% too high (65 crystals), and static ones under 20 were 4% off (85, mostly measured at room temperature)."}, "notes": ["In our tests on crystals that have gaps under 1.5 eV and no Pb or Bi, the electronic permittivity was up to 40% off.", "The indices and the reflectance, at normal incidence, hold well below the gap and above the vibrations, and the polarisability is by Clausius and Mossotti's relation. A single permittivity is a mean over directions, and the single index and the reflectance follow from the mean electronic permittivity. The principal indices are listed lowest first, and the birefringence is their spread.", "Tensors have x along a and y in the plane of a and b, and a Born tensor is that of the atom at its site's listed position, with a row for each direction of the field.", "The listed frequencies are harmonic, at Γ and transverse, with each degenerate set given once. Stability away from Γ wasn't calculated.", "The static permittivity is for a cell that keeps its shape, so it leaves out any part from a piezoelectric strain.", "The values leave out spin–orbit coupling.", "The remaining notes are on the crystal's structure and ground state.", "Without spin–orbit coupling, a narrow gap in r²SCAN+rVV10 of a compound of Sb, Te, Hg or Tl can be too wide as well as too narrow.", "With spin–orbit coupling a gap in r²SCAN+rVV10 is usually too narrow, so it needn't be nearer the real one than the gap without."], "caution": "Some of these results are doubtful; see the notes after them.", "structure": {"cell": {"a": 5.795, "c": 11.588}, "sites": [["Be", "4a", 0, 0, 0], ["Si", "4b", 0, 0, 0.5], ["Sb", "8d", 0.2283, 0.25, 0.125]], "relaxed_in": "r²SCAN+rVV10", "starting_structure": "a calculated one from the Alexandria database"}, "values": {"static_permittivity": 12.4, "electronic_permittivity": 12.1, "ionic_permittivity": 0.31, "refractive_index": 3.48, "principal_refractive_indices": [3.472, 3.487, 3.487], "birefringence": 0.015, "reflectance_below_the_gap": 0.307, "electronic_polarisability_Å3_per_formula_unit": 18.3, "static_permittivity_tensor": [[12.4, 0, 0], [0, 12.4, 0], [0, 0, 12.5]], "electronic_permittivity_tensor": [[12.2, 0, 0], [0, 12.2, 0], [0, 0, 12.1]], "born_charges_e": [{"site": "Be", "mean": 0.52, "tensor": [[0.5, 0.19, 0], [-0.19, 0.5, 0], [0, 0, 0.57]]}, {"site": "Si", "mean": 0.77, "tensor": [[0.75, -0.18, 0], [0.18, 0.75, 0], [0, 0, 0.83]]}, {"site": "Sb", "mean": -0.65, "tensor": [[-0.51, 0, 0], [0, -0.73, -0.38], [0, -0.57, -0.7]]}], "infrared_active_frequencies_cm-1": [83, 109, 121, 331, 342, 355, 458, 486, 500], "permittivity_that_each_adds": [0.0, 0.06, 0.07, 0.02, 0.0, 0.05, 0.03, 0.03, 0.04], "other_optical_frequencies_cm-1": [120, 148, 148, 170, 344, 508], "highest_polar_longitudinal_frequency_cm-1": 503}, "ground_state": {"method": "r²SCAN+rVV10", "program": "dft", "energy_above_hull_meV_per_atom": 39, "magnetic_order": "none"}, "notes_on_the_results": {"notes": ["The least direct gap is only 0.99 eV in r²SCAN+rVV10, whose gaps are usually too narrow, so the electronic permittivity and the figures that grow with it may be too large. In our tests r²SCAN's ε∞ was 7% above measurement in GaAs, but 29% in Cu₂O, whose band edge has d states.", "Of the 0.31 that the ions add to the mean permittivity, 0.07 comes from the vibration at 121 cm⁻¹ (kinetic energy 90% Sb), 0.06 from that at 109 cm⁻¹ (94% Sb) and 0.05 from that at 355 cm⁻¹ (87% Si and 11% Sb). The polar vibrations' mean frequency, weighted by what each adds and taken over inverse squares, is 163 cm⁻¹.", "The lowest optical vibration's kinetic energy is 89% Sb, and the highest one's 95% Be."]}, "run_times": {"this_property": ["r²SCAN+rVV10 finite-difference Γ-point phonons with their ground state (8 atoms, 147 k-points): 47 s on 16 vCPUs (AMD EPYC).", "r²SCAN DFPT permittivity and Born charges with their ground state (8 atoms, 147 k-points, 8×8×8 k-mesh for the density and further k-points of its own for the field's response): 83 s on 16 vCPUs (AMD EPYC).", "Together these used 35 vCPU-minutes."]}}